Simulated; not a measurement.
{"formula": "K3YBi2S6", "space_group": "C2/m", "property": "relaxed structure and formation energy", "method": {"name": "r²SCAN+rVV10", "program": "dft"}, "notes": ["A learned potential took the relaxation's first steps, and DFT finished it. No distortion of lower symmetry was looked for, except any that an order of spins or orbitals brings, so the crystal may be unstable against one.", "The values with spin–orbit coupling rest on a further run, with no atom moved. All the others leave it out. In our tests on four compounds of Pb, formation energies lay 0.12 eV per atom below measured enthalpies on average without the coupling, and 0.03 below with it.", "The hull is built from a list of measured and predicted phases of these elements, in the same method. Most of those were relaxed by a learned potential and then loosely by DFT, which in a few left the potential's cell as it was.", "In our tests the cohesive energies of 22 transition metals missed by 0.4 eV per atom on average, and a compound carries its elements' errors in proportion.", "Without spin–orbit coupling, which lowers free atoms of Tl, Pb, Bi and Po, the cohesive energy is too high.", "A label such as K1 counts that element's sites, in the structure's order.", "Our list of phases has no other structure of this formula, so none was compared.", "Without spin–orbit coupling, the gap in r²SCAN+rVV10 of a compound of Pb, Bi or Po can be far wider than the real one, as it is in PbTe and Bi₂Te₃.", "With spin–orbit coupling a gap in r²SCAN+rVV10 is usually too narrow, so it needn't be nearer the real one than the gap without."], "values": {"formation_energy_eV_per_atom": -1.373, "energy_above_hull_meV_per_atom": 0, "cohesive_energy_eV_per_atom": 3.93, "band_gap_eV": 2.48, "gap_is_direct": false, "least_direct_gap_eV": 2.49, "density_g_per_cm3": 4.28, "volume_Å3_per_atom": 26.37, "magnetic_order": "none", "formation_energy_with_spin_orbit_eV_per_atom": -1.312, "band_gap_with_spin_orbit_eV": 1.88, "least_direct_gap_with_spin_orbit_eV": 1.89, "dimensions_of_bonding": 3, "is_polar": false, "nearest_neighbours_Å": {"Y–S": 2.77, "Bi–S": 2.84, "K–S": 3.15}, "neighbours": {"K1": "6 S (4 at 3.15 and 2 at 3.21 Å) [KS₆ octahedron, angles 79 to 101°]", "K2": "6 S (2 at 3.15, 2 at 3.17 and 2 at 3.19 Å) [KS₆ octahedron, angles 78 to 100°]", "Y": "6 S at 2.77 Å [YS₆ octahedron]", "Bi": "6 S at 2.84 Å [BiS₆ octahedron, angles 85 to 94°]", "S1": "1 Y at 2.77 Å, 2 Bi at 2.84 Å and 3 K (2 at 3.17 and 1 at 3.21 Å)", "S2": "1 Y at 2.77 Å, 2 Bi at 2.84 Å and 3 K (2 at 3.15 and 1 at 3.19 Å)"}, "lowest_mixture_of_other_formulas": [{"formula": "KBiS2", "space_group": "R-3m", "share_of_atoms": 0.667, "formation_energy_eV_per_atom": -0.952, "structure_is_from": "the Materials Project"}, {"formula": "KYS2", "space_group": "R-3m", "share_of_atoms": 0.333, "formation_energy_eV_per_atom": -2.206, "structure_is_from": "the Materials Project"}], "energy_above_that_mixture_meV_per_atom": -3}, "structure": {"cell": {"a": 7.083, "b": 12.266, "c": 7.658, "beta": 107.96}, "sites": [["K", "2a", 0, 0, 0], ["K", "4g", 0, 0.3305, 0], ["Y", "2d", 0, 0.5, 0.5], ["Bi", "4h", 0, 0.1663, 0.5], ["S", "4i", 0.2446, 0, 0.7107], ["S", "8j", 0.2328, 0.3371, 0.7097]], "relaxed_in": "r²SCAN+rVV10", "before_relaxation": {"source": "a calculated one from the Alexandria database", "space_group": "C2/m", "cell": {"a": 7.157, "b": 12.395, "c": 7.768, "beta": 107.88}, "sites": [["K", "2a", 0, 0, 0], ["K", "4g", 0, 0.3305, 0], ["Y", "2d", 0, 0.5, 0.5], ["Bi", "4h", 0, 0.1663, 0.5], ["S", "4i", 0.2439, 0, 0.7077], ["S", "8j", 0.2317, 0.3373, 0.707]]}}, "notes_on_the_results": {"notes": ["Through its 6 S, Y shares edges with 6 Bi. Through its 6 S, Bi shares edges with 3 Y and 3 Bi. That count leaves out K.", "The formation energy is relative to bcc K, hcp Y (ferromagnetic in r²SCAN+rVV10, unlike the real metal; the moments lower that metal by about 40 meV per Y atom), rhombohedral Bi and orthorhombic S₈.", "The relaxed crystal is itself among the listed phases, one from Alexandria.", "No moments survive from a start with parallel spins.", "The band gap is indirect, from the zone-boundary point k = (0.5, 0.5, −0.5) to the zone-boundary point k = (0, 0, 0.5). The least direct gap lies at the zone-boundary point k = (0, 0, 0.5). Here k is in the reciprocal axes of the conventional cell."], "on_the_method": {"known_error": "On compounds with a large volume per atom in our tests, it missed measured formation enthalpies by 0.06 eV per atom and volumes by 1.7% on average. Its competing phases and elements may have used any of our builds. Put on one zero, their energies agreed within 0.13 meV per atom in nine of ten, but about one magnetic run in fifty ended in another state."}}, "run_times": {"relaxation_and_ground_state": ["The learned potential PET-MAD, first guess at the structure, which DFT may not use (12 atoms): 12 s on 4 vCPUs (AMD EPYC).", "r²SCAN+rVV10 single point, 2 runs (12 atoms): 10 s (3×3×3 k-mesh) and 17 s (30 k-points, spin-polarised) on 4 vCPUs (Intel Xeon).", "r²SCAN+rVV10 single point (12 atoms, 135 k-points): 8 s on 16 vCPUs (Intel Xeon).", "r²SCAN+rVV10 relaxation (12 atoms, 30 k-points, 5 steps): 10 s on 16 vCPUs (Intel Xeon).", "r²SCAN+rVV10 single point with band energies, 2 runs (12 atoms, 30 k-points): 4 s (bands at 76 k-points) and 8 s (bands at 46 k-points) on 16 vCPUs.", "r²SCAN+rVV10+SOC single point with band energies, 2 runs (12 atoms, 3×3×3 k-mesh): 6 s (with a search for the band edges over many further k-points) and 16 s (bands at 11 k-points) on 16 vCPUs.", "Together these used 16 vCPU-minutes."]}}